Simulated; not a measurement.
{"material": "Au₂Bi on ZnO(0001)", "family": "contacts to zinc oxide and gallium oxide", "design": {"semiconductor": "ZnO", "face": "(0001)", "contact": "Au2Bi"}, "name": "Au₂Bi on ZnO(0001)", "semiconductor": "ZnO", "semiconductor_face": "(0001)", "contact": "Au2Bi", "contact_structure": "relaxed from COD 9013900", "contact_space_group": "Fd-3m", "spin": "none, so any magnetic order is left out", "terminating_element": null, "segregated_element": null, "method": "Periodic cells of alternating semiconductor and contact, each with two interfaces and its own orientation of the contact, which takes the strain. The learned potential PET-MAD chose each cell's endings and arrangement. Our DFT code then relaxed all but the semiconductor's middle in r²SCAN (PAW, 480 eV). A barrier joins r²SCAN's Fermi level to the bulk's HSE06 band edges through the electrostatic potential in that middle, with spin–orbit coupling in the valence edge. It is the named face's, and the interface energy is the mean of that face's and the opposite one's. The interface energy is against the bulk semiconductor and the strained contact, whose strain energy is the learned potential's, at the chemical potentials given, which are in the middle of any range that is left free, and against the pure element for any added atoms. That with no reservoir has each cell at the potentials that favour it least, of those that the two crystals allow. A relaxation has settled once its forces are under 0.12 eV/Å and the next step promises under 0.03 eV, or once they are under 0.35 eV/Å and two steps have gained under 0.03 eV.", "check_against_measurements": {"summary": "This method failed its comparison with measurements on such contacts. Against published electron barriers of 28 contacts on ZnO and β-Ga₂O₃, it was 0.57 eV off (root mean square), and 0.28 eV too low on average. The difference between two contacts was 0.75 eV off, which is worse than the 0.25 eV of predicting none, as it makes barriers vary with the metal far more than measured ones do. Compounds and interface energies are unchecked. That comparison came before the search was made to favour stoichiometric faces, and a rerun of most of its cases was still worse than predicting none. The calculated gaps of ZnO and β-Ga₂O₃ are only 2.50 and 4.19 eV, against a measured 3.35 (as quoted in Allen's thesis, University of Canterbury, 2008) and 4.88 (as quoted by Mock et al., Physical Review B 96, 245205, 2017), so hole barriers are probably too low. So these values are this method's, and aren't known to be a real contact's.", "properties": {}}, "notes": ["with one cell, the barrier is that of the arrangement found, and another search could give a different one", "on this polar face the barrier is rough, as the potential's slope in the semiconductor's middle is followed in a straight line to the face", "every interface is clean and at 0 K; the search lets the outer 3 to 4 Å of each crystal mix, which for a reactive metal can take up most or all of the contact, as that may be only 11 Å thick", "the search is short and can miss the lowest arrangement, and the barriers have no image lowering or band bending", "the k-mesh is shifted to leave out the zone's centre, so states at a band's very edge aren't sampled; a negative barrier means that the Fermi level lies in the band, and its size is rough", "VASP supplied the band edges' small steps from the k-mesh to the true extrema, and the spin–orbit shift", "in choosing the cells, any more or less O than a stoichiometric face has was priced at whichever end of the semiconductor's range of chemical potentials favours it least", "the search could add or remove outer atoms, so the element that meets the contact needn't be the one that usually ends this face"], "caution": "Some of these results are doubtful; see the notes after them.", "electron_barrier_eV": 0.19, "hole_barrier_eV": 2.31, "hse06_band_gap_eV": 2.5, "interface_energy_J_per_m2": 0.79, "interface_energy_with_no_reservoir_J_per_m2": 0.79, "values_are": "means over the cells", "cells_without_a_result": 0, "barrier_standard_error_eV": 0.27, "barrier_standard_error_is": "from the 0.27 eV by which such a contact's cells usually scatter", "chemical_potentials_against_the_elements_eV": {"Zn": -1.64, "O": -1.64, "Au": 0.02, "Bi": 0.02}, "cells": [{"contact_face": "(111)", "contact_strains_percent": [-1.2, -1.2], "area_angstrom2": 27.3, "formula": "Au12Bi6O27Zn27", "electron_barrier_eV": 0.19, "hole_barrier_eV": 2.31, "interface_energy_J_per_m2": 0.79, "rough_electron_barrier_at_the_opposite_face_eV": 0.18, "k_mesh": [6, 6, 1], "largest_force_eV_per_angstrom": 0.077, "relaxation_settled": true, "thickest_mixed_layer_angstrom": 0.0, "contact_atoms": 18, "contact_atoms_over_3.6_angstrom_from_the_semiconductors": 12, "structure_from_the_learned_potential": {"lattice_angstrom": [[0.0, 5.61, 0.0], [-4.858, -2.805, 0.0], [-0.009, 1.875, 38.049]], "species": ["Au", "Au", "Au", "Bi", "Au", "Bi", "O", "O", "O", "Zn", "Zn", "Zn", "O", "O", "O", "Zn", "Zn", "Zn", "O", "O", "O", "Zn", "Zn", "Zn", "O", "O", "O", "Zn", "Zn", "Zn", "O", "O", "O", "Zn", "Zn", "Zn", "O", "O", "O", "Zn", "Zn", "Zn", "O", "O", "O", "Zn", "Zn", "Zn", "O", "O", "O", "Zn", "Zn", "Zn", "O", "O", "O", "Zn", "Zn", "Zn", "Au", "Au", "Au", "Bi", "Au", "Bi", "Au", "Au", "Au", "Bi", "Au", "Bi"], "cartesian_positions_angstrom": [[-4.839, -0.239, -15.615], [-2.239, 4.328, -15.62], [-2.638, 1.493, -15.615], [-4.855, 2.795, -13.131], [-3.233, -0.011, -13.234], [-1.615, 2.794, -12.941], [-4.857, 2.808, -10.808], [-3.238, 0.002, -10.844], [-1.618, 2.807, -10.612], [-3.262, 1.821, -10.118], [-1.65, -0.889, -10.118], [-4.803, -0.93, -10.118], [-3.25, 1.864, -8.153], [-1.619, -0.918, -8.153], [-4.844, -0.94, -8.152], [-1.619, 2.806, -7.539], [-3.238, 0.001, -7.488], [-4.858, 2.806, -7.496], [-3.239, 0.002, -5.528], [0.0, 0.002, -5.533], [-1.619, 2.807, -5.561], [-0.007, 1.873, -4.9], [-1.619, 4.669, -4.899], [-3.234, 1.875, -4.899], [0.0, 1.87, -2.929], [-1.619, 4.675, -2.929], [-3.239, 1.87, -2.929], [-3.239, 0.0, -2.296], [0.0, 0.0, -2.296], [-1.619, 2.805, -2.296], [-3.239, 0.0, -0.316], [0.0, 0.0, -0.316], [-1.619, 2.805, -0.316], [0.0, 1.87, 0.316], [-1.619, 4.675, 0.316], [-3.239, 1.87, 0.316], [0.0, 1.87, 2.296], [-1.619, 4.675, 2.296], [-3.239, 1.87, 2.296], [-3.239, 0.0, 2.929], [0.0, 0.0, 2.929], [-1.619, 2.805, 2.929], [-3.236, -0.003, 4.916], [-0.005, -0.002, 4.916], [-1.62, 2.809, 4.916], [-0.001, 1.869, 5.513], [-1.621, 4.674, 5.54], [-3.24, 1.869, 5.51], [-3.24, 1.868, 7.503], [-4.859, -0.937, 7.506], [-1.621, -0.937, 7.546], [-1.622, 2.784, 8.112], [-3.256, 0.008, 8.111], [-4.843, -2.799, 8.112], [-3.254, 0.006, 10.113], [-4.85, 2.808, 10.113], [-1.622, 2.788, 10.114], [-1.624, 4.671, 10.555], [-0.004, 1.867, 10.835], [-3.244, 1.866, 10.876], [-3.873, 3.359, 13.093], [-4.214, 0.573, 13.107], [-1.632, 1.673, 13.102], [-1.623, -0.93, 14.529], [-0.002, 1.851, 15.458], [-3.247, 1.884, 16.112], [-0.828, 3.288, 17.745], [-0.812, 0.478, 17.796], [-3.245, -0.911, 17.776], [-3.248, 1.874, 19.474], [-1.626, -0.95, 20.118], [-0.012, 1.868, 20.892]]}, "structure_relaxed_in_r2scan": {"lattice_angstrom": [[0.0, 5.61, 0.0], [-4.858, -2.805, 0.0], [-0.005, 1.888, 38.092]], "species": ["Au", "Au", "Au", "Bi", "Au", "Bi", "O", "O", "O", "Zn", "Zn", "Zn", "O", "O", "O", "Zn", "Zn", "Zn", "O", "O", "O", "Zn", "Zn", "Zn", "O", "O", "O", "Zn", "Zn", "Zn", "O", "O", "O", "Zn", "Zn", "Zn", "O", "O", "O", "Zn", "Zn", "Zn", "O", "O", "O", "Zn", "Zn", "Zn", "O", "O", "O", "Zn", "Zn", "Zn", "O", "O", "O", "Zn", "Zn", "Zn", "Au", "Au", "Au", "Bi", "Au", "Bi", "Au", "Au", "Au", "Bi", "Au", "Bi"], "cartesian_positions_angstrom": [[-4.848, -0.207, -15.642], [-2.268, 4.301, -15.658], [-2.606, 1.483, -15.603], [-4.84, 2.838, -13.121], [-3.245, -0.026, -13.278], [-1.616, 2.81, -12.947], [-4.856, 2.808, -10.815], [-3.239, -0.001, -10.782], [-1.618, 2.806, -10.616], [-3.261, 1.824, -10.115], [-1.646, -0.89, -10.114], [-4.807, -0.93, -10.109], [-3.252, 1.868, -8.138], [-1.615, -0.919, -8.137], [-4.848, -0.942, -8.134], [-1.62, 2.808, -7.54], [-3.238, 0.003, -7.498], [-4.857, 2.806, -7.493], [-3.238, 0.002, -5.525], [0.0, 0.002, -5.521], [-1.62, 2.807, -5.552], [-0.005, 1.875, -4.906], [-1.62, 4.67, -4.906], [-3.233, 1.874, -4.906], [0.0, 1.87, -2.929], [-1.619, 4.675, -2.929], [-3.239, 1.87, -2.929], [-3.239, 0.0, -2.296], [0.0, 0.0, -2.296], [-1.619, 2.805, -2.296], [-3.239, 0.0, -0.316], [0.0, 0.0, -0.316], [-1.619, 2.805, -0.316], [0.0, 1.87, 0.316], [-1.619, 4.675, 0.316], [-3.239, 1.87, 0.316], [0.0, 1.87, 2.296], [-1.619, 4.675, 2.296], [-3.239, 1.87, 2.296], [-3.239, 0.0, 2.929], [0.0, 0.0, 2.929], [-1.619, 2.805, 2.929], [-3.235, -0.004, 4.903], [-0.006, -0.004, 4.903], [-1.62, 2.809, 4.903], [-0.001, 1.869, 5.519], [-1.62, 4.674, 5.55], [-3.24, 1.869, 5.519], [-3.24, 1.868, 7.49], [-4.86, -0.937, 7.49], [-1.621, -0.938, 7.53], [-1.622, 2.782, 8.132], [-3.259, 0.009, 8.131], [-4.841, -2.796, 8.13], [-3.254, 0.002, 10.106], [-4.85, 2.812, 10.106], [-1.621, 2.789, 10.109], [-1.621, 4.673, 10.562], [-0.003, 1.867, 10.868], [-3.243, 1.867, 10.912], [-3.885, 3.346, 13.094], [-4.214, 0.571, 13.084], [-1.638, 1.675, 13.094], [-1.629, -0.934, 14.735], [0.005, 1.861, 15.442], [-3.276, 1.815, 16.059], [-0.868, 3.273, 17.73], [-0.778, 0.469, 17.813], [-3.254, -0.862, 17.786], [-3.204, 1.953, 19.516], [-1.628, -0.974, 20.106], [-0.02, 1.858, 20.939]]}}], "notes_on_the_results": {"notes": ["at electron barriers under 0.37 eV the Fermi level is inside r²SCAN's own conduction band, whose electrons may hold the barrier up"]}, "run_times": ["structure search with the learned potential PET-MAD (72 atoms): 369 s on 16 vCPUs (AMD EPYC).", "r²SCAN relaxation in our DFT code (72 atoms): 91 s on 16 vCPUs (AMD EPYC).", "r²SCAN single point in our DFT code (72 atoms): 240 s on 16 vCPUs (Intel Xeon)."]}